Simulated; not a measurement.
{"formula": "Sr2GdCu2NbO8", "space_group": "I4/mcm", "property": "effective masses", "method": {"name": "r²SCAN without spin–orbit coupling or phonons, as the bare bands' conductivity masses, averaged over each edge's carriers at 300 K", "program": "The DFT code and BoltzTraP2 26.3.1", "known_error": "We have no test on magnets, whose masses depend strongly on the functional."}, "notes": ["A carrier's mass is the harmonic mean over directions.", "The distance to the next band is the least at one k-point, among the states within 0.1 eV of the edge.", "Spin–orbit coupling on its heavy atoms can change the masses markedly.", "The moments are held in their order, which a real crystal may have lost at 300 K. Another order, even of nearly the same energy, can halve or double a heavy mass.", "Values are capped at 50 mₑ. A heavier mass is only rough, and the interpolation's noise can make it far too light.", "Coordinates of k are in the reciprocal axes of the conventional cell.", "The remaining notes are on the crystal's structure and ground state.", "r²SCAN can choose the wrong magnetic order, or give one to a crystal that really has none."], "caution": "Some of these results are doubtful; see the notes after them.", "values": {"electron_mass_mₑ": 1.1, "electron_masses_by_direction_mₑ": {"in the ab plane": 0.77, "along c": 7.0}, "electron_density_of_states_mass_mₑ": 1.7, "effective_density_of_conduction_states_at_300_K_per_cm3": 5.8e+19, "conduction_bottom_at": "zone-boundary point k = (0.5, 0.5, 0)", "distance_to_the_next_conduction_band_of_its_spin_eV": 0.02, "hole_mass_mₑ": 0.65, "hole_masses_by_direction_mₑ": {"in the ab plane": 0.43, "along c": "over 50"}, "hole_density_of_states_mass_mₑ": 3.2, "effective_density_of_valence_states_at_300_K_per_cm3": 1.5e+20, "valence_top_at": "zone-boundary point k = (0.5, 0, 0.5)", "distance_to_the_next_valence_band_of_its_spin_eV": 0.01}, "structure": {"cell": {"a": 5.459, "c": 23.273}, "sites": [["Sr", "8g", 0, 0.5, 0.1], ["Gd", "4b", 0, 0.5, 0.25], ["Cu", "8f", 0, 0, 0.1803], ["Nb", "4c", 0, 0, 0], ["O", "8f", 0, 0, 0.0838], ["O", "8h", 0.183, 0.683, 0], ["O", "16l", 0.2454, 0.7454, 0.3138]], "relaxed_in": "r²SCAN", "starting_structure": "a calculated one from the Open Quantum Materials Database"}, "ground_state": {"method": "r²SCAN", "program": "dft", "energy_above_hull_meV_per_atom": 2, "magnetic_order": "antiferromagnetic", "kind_of_order_is_decided_in_this_method": false}, "notes_on_the_results": {"notes": ["Holes, whose edge lies at the zone-boundary point k = (0.5, 0, 0.5): 0.43 mₑ in the ab plane and 220 along c, with a harmonic mean of 0.65. Their density-of-states mass, with all bands and valleys, is 3.24 mₑ. At the edge's own wavevector, the next band of its spin lies 0.01 eV lower. Among the states within 0.1 eV of the edge, that vertical distance is no smaller.", "HSE06 puts the conduction bottom at Γ, so the electrons' masses may differ from these.", "The gap of these bands, 0.57 eV, is well under HSE06's, 2.59, but HSE06 can overstate the gaps of such compounds, so either may be the nearer.", "The remaining notes are on the crystal's structure and ground state.", "The magnetic order is undecided, since the lowest states are too close to rank with confidence.", "Without a U, the gap in r²SCAN of a compound with moments on an open d shell can be several times too narrow."]}, "run_times": {"this_property": ["r²SCAN single point with band energies, 7 runs (28 atoms, 147 k-points, spin-polarised): from 38 s (bands at 1 k-point) to 5.8 min (bands at 320 k-points) on 16 vCPUs (AMD EPYC), summing to 20 min.", "BoltzTraP2, band interpolation and Boltzmann transport (28 atoms, 10 bands, 690 irreducible k-points): 13 s on 4 vCPUs (Intel Xeon).", "Together these used 5.4 vCPU-hours."]}}